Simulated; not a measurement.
{"formula": "CaTe2", "space_group": "I4/mcm", "property": "band gap under pressure", "method": {"name": "r²SCAN+rVV10, from cells of slightly less and more volume with the shape and atoms relaxed, at 0 K", "program": "dft", "known_error": "In our tests of r²SCAN on nine mostly stiff crystals without moments, the gap's dE/d ln V was on average 1.0 eV from the measured one and its dE/dP 7 meV per GPa, though a soft crystal's error per GPa can be many times that."}, "notes": ["The slopes leave out spin–orbit coupling, which can change them."], "caution": "Some of these results are doubtful; see the notes after them.", "structure": {"cell": {"a": 6.855, "c": 7.898}, "sites": [["Ca", "4a", 0, 0, 0.25], ["Te", "8h", 0.1438, 0.6438, 0]], "relaxed_in": "r²SCAN+rVV10", "starting_structure": "a calculated one from the Alexandria database"}, "values": {"gap_slope_with_pressure_meV_per_GPa": -19.2, "gap_slope_with_log_volume_eV": 0.77, "least_direct_gap_slope_with_log_volume_eV": -0.34, "hydrostatic_bulk_modulus_GPa": 40.1}, "ground_state": {"method": "r²SCAN+rVV10", "program": "dft", "energy_above_hull_meV_per_atom": 46, "band_gap_eV": 0.3, "band_gap_with_spin_orbit_eV": 0.26, "magnetic_order": "none"}, "notes_on_the_results": {"notes": ["With 1% less and more volume (steps of 0.01 in ln V), and the shape and atoms relaxed, the pressure changes by +0.41 and −0.39 GPa, which is a bulk modulus of 40.1 GPa. Each 1% of volume changes a by 0.26% and c by 0.49%.", "The r²SCAN+rVV10 gap changes by −8 meV when squeezed and by +7 meV when stretched, so dE/d ln V is 0.77 eV and dE/dP is −19.2 meV per GPa.", "The least direct gap changes by +3 meV when squeezed and by −4 meV when stretched, so its dE/d ln V is −0.34 eV and its dE/dP is 8.6 meV per GPa.", "A slope of under 1 eV in the volume is within the method's error, so even its sign is unsure.", "The remaining notes are on the crystal's structure and ground state.", "Learned potentials relaxed some other structures of this formula and put them higher, and DFT didn't calculate them, so one may still be lower.", "In r²SCAN+rVV10, a gap as narrow as this crystal's is often half the real one, or less."]}, "run_times": {"this_property": ["r²SCAN+rVV10 relaxation in a fixed cell, 5 runs (6 atoms, 192 k-points): from 10 s (1 step) to 16 s (3 steps) on 4 vCPUs (AMD EPYC), summing to 65 s.", "r²SCAN+rVV10 single point with band energies, 3 runs (6 atoms, 5×5×5 k-mesh, bands at 40 k-points): 12 s each on 4 vCPUs (AMD EPYC), summing to 36 s.", "Together these used 6.7 vCPU-minutes."]}}